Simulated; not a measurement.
{"formula": "GeSe", "space_group": "Pnma", "property": "the cohesive energy", "method": {"name": "diffusion Monte Carlo on cohesion, starting from the crystal as relaxed in r²SCAN+rVV10", "program": "QMCPACK 4.4.0; Quantum ESPRESSO 7.5", "as_run": ["QMCPACK calculated the energy by diffusion Monte Carlo, with the nodes of LDA's orbitals, for the structure that r²SCAN+rVV10 relaxed, and moved no atom."], "by_quantity": ["cohesive energy: diffusion Monte Carlo"], "in_general": "Fixed-node diffusion Monte Carlo on LDA's orbitals with ccECP pseudopotentials, extrapolated from two supercells and two time steps, without vibrations or spin–orbit coupling. In our tests this set-up missed twelve simple crystals' measurements without zero-point energy (Goldzak et al., 2022) by 0.05 eV per atom on average and 0.12 at most. r²SCAN's average was 0.06. This set-up missed some compounds of Ti or later groups' metals by up to 0.8. Quantum ESPRESSO gives the crystal's orbitals and size corrections, and QMCPACK its energy. The free atoms are QMCPACK's on PySCF's orbitals, or PySCF's alone for H, Li, Be, Na and Mg. Our own scripts extrapolate the energies.", "caveats": ["In our tests, compounds of Ga, Ge, In, Sn, Pb and Bi, whose pseudopotentials have the outer d shell in the core, were bound from 0.5 eV too strongly to 1.2 too weakly for each such atom, so the cohesive energy of GeSe may be off by up to 0.60 eV per atom, beyond its error.", "Spin–orbit coupling, which is left out, lowers the free atoms by about 0.12 eV per atom, by measured or calculated levels, so the cohesive energy of GeSe is too high by up to about that much, here and in a functional alike.", "The error is that of the walks' statistics and of the extrapolation from two supercells to an endless crystal, with an allowance for the fixed nodes and the pseudopotentials. That allowance, 0.06 eV per atom, mostly cancels between two forms of one formula. But a run scatters by about 0.02, or about its statistical error where that is larger, and such scatter doesn't cancel."]}, "notes": ["QMCPACK calculated the energy by diffusion Monte Carlo, with the nodes of LDA's orbitals, for the structure that r²SCAN+rVV10 relaxed, and moved no atom.", "The error is that of the walks' statistics and of the extrapolation from two supercells to an endless crystal, with an allowance for the fixed nodes and the pseudopotentials. That allowance, 0.06 eV per atom, mostly cancels between two forms of one formula. But a run scatters by about 0.02, or about its statistical error where that is larger, and such scatter doesn't cancel. The statistical error is a chosen aim, which longer walks would lower."], "values": {"cohesive_energy_by_diffusion_Monte_Carlo_in_eV_per_atom": 3.4, "correction_by_diffusion_Monte_Carlo_to_the_cohesive_energy_in_eV_per_atom": null}, "structure": {"cell": {"a": 10.957, "b": 3.798, "c": 4.547}, "sites": [["Ge", "4c", 0.1242, 0.25, 0.1164], ["Se", "4c", 0.3518, 0.25, 0.9896]], "relaxed_in": "r²SCAN+rVV10", "starting_structure": "a measured one from the Crystallography Open Database"}, "notes_on_the_results": {"notes": ["Cohesive energy by diffusion Monte Carlo: 3.40 ± 0.07 eV per atom, from free atoms with the same pseudopotentials, without zero-point motion.", "r²SCAN+rVV10 itself gives 3.59 eV per atom. The difference, −0.19, doesn't count as a correction, since this set-up may have a larger error for such a compound.", "The walks were in supercells of 16 and 48 atoms at a time step of 0.025 Ha⁻¹, and in the smaller at 0.05 too. Their cohesive energies were first corrected in LDA, by −0.053 and −0.054 eV per atom for their k-points, and by −0.359 and −0.120 for their size, after Kwee, Zhang and Krakauer (2008). The extrapolation to an endless crystal then changes the larger's by −0.013, and that to no time step by +0.014. The walks' statistics alone give an error of 0.023. In our tests, compounds of Ga, Ge, In, Sn, Pb and Bi, whose pseudopotentials have the outer d shell in the core, were bound from 0.5 eV too strongly to 1.2 too weakly for each such atom, so the cohesive energy of GeSe may be off by up to 0.60 eV per atom, beyond its error. Spin–orbit coupling, which is left out, lowers the free atoms by about 0.12 eV per atom, by measured or calculated levels, so the cohesive energy of GeSe is too high by up to about that much, here and in a functional alike."], "on_the_method": {"uncertainty_of_the_calculation": {"cohesive energy": "0.07 eV per atom"}}}, "run_times": {"this_calculation": ["Quantum ESPRESSO, LDA ground states without and with the KZK finite-size correction (8 atoms, 48 k-points, 120 Ry cutoff): 43 s on 16 vCPUs (Intel Xeon)."]}}